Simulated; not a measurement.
{"material": "amorphous Al₆₁Y₃₉ oxide", "family": "amorphous high-κ oxides", "design": {"base": "Al", "second": "Y", "second_percent": 39, "third": null, "third_percent": 0, "fourth": null, "fourth_percent": 0, "nitrogen": 0}, "nominal_atomic_percent": {"Al": 24.4, "O": 60.0, "Y": 15.6}, "method": "One cell of this glass, which learned potentials quenched from the melt and DFT then relaxed. One cell's values scatter about the glass's. Springs kept the hot anions from pairing. So fast a quench leaves more disorder than a real glass has, and the composition may really crystallise or unmix. VASP then calculated the cells in r²SCAN+rVV10 at one k-point, without spin. A cell counts as relaxed if no force is over 0.15 eV/Å. A learned potential proposes how the ions follow a strain or a field, and directions in which it slides are pinned. That can leave one cell's modulus a fifth too high. The moduli are Voigt's averages, an upper bound. Neighbours are counted within 1.32 times the cation's usual distance to its three nearest anions, and their means are over the cations. The mean bond length averages each kind of bond's median. The formation energy is from the elements' crystals and molecules, whose runs had their own cutoff and k-meshes, with no correction. The electrons' responses are plain r²SCAN's. The spectrum is of independent electrons on a finer mesh, with the empty bands raised by HSE06's shift. Tauc's line is fitted where α is 30,000 to 200,000 per cm, and no gap is given where it ends well below the cells' lowest transitions. The index is at 633 nm, from ε∞ in a finite field, with that spectrum's dispersion.", "check_against_measurements": {"summary": "Against measurements on dense films and bulk glasses of oxides and oxynitrides, this method's mean error, and its root-mean-square error in a change, were: density 1% low and 5% (45 cases); Young's modulus 18% low and 21% (29 cases); index 1% high and 3% (34 cases); dielectric constant κ 3% low and 37% (76 cases); Tauc gap 13% low and 23% (31 cases, and 1 with no value). Over amorphous materials of all sorts, they were 1% high and 2% for 50 bond lengths, and 1% high and 13% for 53 coordination numbers. No formation energy or thermal conductivity was compared.", "properties": {"density": {"bar": "met", "least_change_taken_as_resolved": "12%"}, "Young's modulus": {"bar": "missed, with an error in a change of 21% (23% among films), against a bar of 11% and 64% for predicting no change", "least_change_taken_as_resolved": "26%"}, "refractive index": {"bar": "missed, with an error in a change of 4.1% among films, against a bar of 3.5% and 19% for predicting no change", "least_change_taken_as_resolved": "7%"}, "dielectric constant κ": {"bar": "missed, with an error in a change of 37% (45% among films), against a bar of 15% and 90% for predicting no change", "least_change_taken_as_resolved": "57%"}, "Tauc gap": {"bar": "missed, with an error in a change of 23%, against a bar of 9% and 39% for predicting no change", "least_change_taken_as_resolved": "26%"}, "mean bond length": {"bar": "missed, with an error in a change of 2.7% among films, against a bar of 2% and 22% for predicting no change", "least_change_taken_as_resolved": "4%"}, "mean coordination number": {"bar": "missed, with an error in a change of 13% (15% among films), against a bar of 10% and 69% for predicting no change", "least_change_taken_as_resolved": "17%"}}}, "atoms_in_the_cell": {"Al": 25, "O": 60, "Y": 15}, "density_g_per_cm3": 3.963, "youngs_modulus_gpa": 113.762, "mean_coordination": 5.225, "mean_bond_length_angstrom": 2.03, "formation_energy_ev_per_atom": -3.457, "static_dielectric_constant": 11.128, "refractive_index": 1.791, "tauc_gap_ev": 5.803, "bulk_modulus_gpa": 106.95, "shear_modulus_gpa": 43.003, "electronic_dielectric_constant": 3.141, "hse06_gap_between_levels_at_gamma_ev": 5.023, "failures": [], "structure_from_the_learned_potential": {"cubic_cell_side_angstrom": 10.759, "positions_angstrom": {"Al": [[4.613, 8.877, 3.361], [6.84, 9.288, 5.029], [10.266, 8.161, 4.846], [4.278, 0.563, 4.614], [5.825, 2.586, 5.434], [8.157, 7.701, 6.823], [0.949, 0.331, 4.915], [0.13, 7.879, 0.383], [4.278, 6.031, 8.653], [3.582, 4.451, 3.235], [3.571, 5.14, 0.544], [8.117, 7.03, 10.375], [7.184, 4.216, 3.037], [7.017, 9.206, 8.682], [0.618, 9.897, 8.683], [5.162, 7.928, 0.143], [3.79, 10.565, 1.448], [7.627, 2.63, 7.799], [1.358, 2.675, 2.491], [4.992, 2.596, 2.021], [1.511, 5.206, 9.514], [0.489, 7.703, 7.282], [0.182, 2.317, 7.397], [6.509, 5.147, 7.273], [3.103, 1.29, 7.047]], "O": [[3.603, 7.73, 4.207], [0.471, 6.303, 10.465], [2.908, 5.099, 4.672], [4.298, 1.808, 5.905], [3.092, 4.741, 8.738], [8.627, 5.418, 9.971], [7.001, 1.741, 6.45], [9.697, 6.823, 6.712], [8.024, 7.784, 8.77], [1.816, 8.788, 8.012], [10.175, 9.281, 7.444], [6.241, 8.169, 3.676], [2.379, 0.263, 0.614], [4.736, 3.844, 0.624], [7.702, 10.718, 4.532], [6.741, 6.697, 6.512], [0.617, 0.906, 8.817], [9.19, 7.708, 0.827], [8.199, 3.073, 4.017], [0.117, 9.704, 4.191], [8.32, 5.038, 1.878], [4.539, 8.912, 1.49], [2.042, 4.328, 0.246], [5.052, 9.78, 5.167], [0.426, 3.749, 9.132], [1.972, 2.564, 7.255], [7.624, 10.751, 9.185], [5.512, 9.102, 9.583], [6.504, 2.607, 9.12], [7.459, 5.617, 4.158], [3.985, 6.682, 7.025], [9.227, 1.969, 7.985], [5.329, 4.356, 3.364], [1.104, 8.258, 1.8], [0.578, 2.175, 0.955], [8.757, 2.87, 0.041], [0.096, 9.459, 10.301], [3.647, 10.449, 3.198], [4.007, 6.656, 10.336], [5.553, 4.229, 6.098], [7.982, 4.262, 7.289], [2.542, 0.058, 5.78], [6.742, 2.901, 1.833], [0.457, 4.145, 2.94], [5.884, 5.408, 8.859], [7.134, 9.287, 6.897], [5.496, 1.699, 3.787], [4.999, 1.027, 1.045], [9.207, 0.236, 1.537], [3.168, 2.873, 2.598], [3.663, 0.96, 8.655], [8.502, 8.358, 5.09], [3.282, 5.785, 2.143], [1.07, 6.137, 7.959], [1.135, 1.25, 3.459], [1.152, 7.714, 5.594], [10.196, 6.77, 3.729], [6.64, 7.087, 0.599], [10.747, 3.964, 6.374], [10.682, 1.139, 6.038]], "Y": [[1.729, 6.829, 3.323], [5.339, 6.146, 4.873], [10.198, 4.3, 0.747], [8.109, 7.152, 2.713], [3.182, 8.593, 6.274], [9.67, 4.618, 4.544], [2.072, 2.143, 10.026], [5.534, 0.794, 9.68], [7.831, 1.255, 2.856], [9.39, 0.99, 10.204], [9.762, 5.115, 8.133], [6.917, 4.138, 10.663], [2.221, 4.679, 6.664], [8.753, 0.222, 6.481], [0.542, 10.455, 1.887]]}}, "structure_relaxed_by_dft": {"cubic_cell_side_angstrom": 10.754, "positions_angstrom": {"Al": [[4.61, 8.879, 3.357], [6.845, 9.293, 5.014], [10.252, 8.14, 4.864], [4.262, 0.562, 4.613], [5.816, 2.574, 5.44], [8.143, 7.695, 6.811], [0.944, 0.321, 4.918], [0.14, 7.879, 0.384], [4.268, 6.024, 8.656], [3.569, 4.442, 3.236], [3.562, 5.132, 0.547], [8.118, 7.028, 10.367], [7.178, 4.213, 3.032], [7.021, 9.21, 8.672], [0.634, 9.894, 8.681], [5.158, 7.93, 0.14], [3.786, 10.559, 1.444], [7.624, 2.63, 7.806], [1.351, 2.663, 2.485], [4.991, 2.592, 2.028], [1.501, 5.201, 9.512], [0.502, 7.7, 7.285], [0.187, 2.324, 7.398], [6.489, 5.139, 7.259], [3.097, 1.287, 7.05]], "O": [[3.608, 7.723, 4.204], [0.477, 6.3, 10.476], [2.907, 5.099, 4.675], [4.299, 1.792, 5.916], [3.083, 4.738, 8.742], [8.628, 5.417, 9.958], [6.997, 1.745, 6.455], [9.697, 6.832, 6.689], [8.026, 7.784, 8.761], [1.831, 8.788, 8.006], [10.183, 9.274, 7.445], [6.246, 8.18, 3.658], [2.374, 0.274, 0.618], [4.727, 3.835, 0.624], [7.718, 10.726, 4.537], [6.734, 6.687, 6.501], [0.626, 0.909, 8.805], [9.194, 7.705, 0.825], [8.205, 3.077, 4.011], [0.122, 9.679, 4.206], [8.304, 5.041, 1.869], [4.538, 8.907, 1.491], [2.034, 4.317, 0.247], [5.054, 9.778, 5.153], [0.418, 3.742, 9.12], [1.978, 2.569, 7.259], [7.641, 0.007, 9.15], [5.52, 9.104, 9.583], [6.498, 2.612, 9.12], [7.448, 5.616, 4.15], [3.977, 6.672, 7.028], [9.23, 1.989, 7.987], [5.322, 4.356, 3.342], [1.114, 8.26, 1.8], [0.563, 2.165, 0.95], [8.743, 2.871, 0.049], [0.106, 9.457, 10.297], [3.635, 10.443, 3.196], [4.004, 6.652, 10.336], [5.536, 4.222, 6.083], [7.966, 4.26, 7.275], [2.54, 0.059, 5.776], [6.74, 2.9, 1.832], [0.452, 4.136, 2.934], [5.874, 5.4, 8.849], [7.127, 9.281, 6.889], [5.481, 1.705, 3.789], [5.004, 1.02, 1.051], [9.204, 0.229, 1.537], [3.161, 2.863, 2.596], [3.665, 0.956, 8.657], [8.485, 8.343, 5.078], [3.268, 5.774, 2.144], [1.059, 6.137, 7.97], [1.124, 1.244, 3.461], [1.161, 7.69, 5.595], [10.191, 6.759, 3.729], [6.635, 7.084, 0.588], [10.746, 3.963, 6.368], [10.679, 1.138, 6.043]], "Y": [[1.723, 6.831, 3.328], [5.338, 6.148, 4.848], [10.184, 4.302, 0.745], [8.113, 7.15, 2.714], [3.191, 8.579, 6.268], [9.662, 4.621, 4.545], [2.083, 2.149, 10.026], [5.541, 0.802, 9.673], [7.832, 1.253, 2.85], [9.416, 1.006, 10.211], [9.754, 5.108, 8.112], [6.907, 4.145, 10.665], [2.22, 4.685, 6.661], [8.748, 0.23, 6.501], [0.542, 10.443, 1.889]]}}, "run_times": ["melt and quench on the learned potential PET-MAD-S 1.6 (with VASP's single points, to correct its pressure), 6 runs (100 atoms): 3,763 to 6,530 s each on 4 vCPUs (AMD EPYC, Intel Xeon).", "r²SCAN+rVV10 relaxation in VASP, 6 runs (100 atoms): 234 to 1,142 s each on 16 vCPUs (AMD EPYC, Intel Xeon).", "r²SCAN response to a field in VASP, 4 runs (100 atoms): 1,456 to 3,495 s each on 16 vCPUs (AMD EPYC).", "r²SCAN+rVV10 force constants in VASP, 4 runs (100 atoms): 357 to 605 s each on 16 vCPUs (AMD EPYC, Intel Xeon).", "r²SCAN+rVV10 elastic constants in VASP, 6 runs (100 atoms): 627 to 1,098 s each on 16 vCPUs (AMD EPYC, Intel Xeon).", "HSE06 levels in VASP, 4 runs (100 atoms): 202 to 287 s each on 16 vCPUs (AMD EPYC).", "r²SCAN optical spectrum in VASP, 4 runs (100 atoms): 446 to 1,291 s each on 16 vCPUs (AMD EPYC)."]}